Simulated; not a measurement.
{"series": "Core levels after adsorption of compounds of Zr on amorphous InGaZnO₄ with 6.9 OH per nm²", "what_changes": "the ligands", "about": "These values are gathered from the members' own records, and the series may have further members that aren't given here. A pair of members is compared in the methods that have both. The methods disagree on it if two put it in opposite orders, each by more than any stated margin, and it's otherwise too close to tell if one is within that margin. Signs are counted likewise. A percentage is null where the mean size is within the margin. Agreement between methods doesn't show that they're right.", "quantities": [{"quantity": "Zr 3d5/2 binding energy from the clean face's vacuum level, in eV", "methods_and_checks": ["Plane-wave PAW DFT in VASP 6.6.1, as the difference of total energies with and without a core hole, corrected on a surface for the hole's periodic images. Each functional takes the same structure, which r²SCAN+rVV10 in our DFT code relaxed, mostly from a learned potential's proposal. Each element's binding energies are tied to one measured line, so the functionals' agreement on their size shows little, and it's their changes between members that test them. The runs have a frozen core, and on our test molecules r²SCAN's 2p shifts of Al, Si, P and S were on average 6 to 7% larger than all-electron PySCF's, by up to 0.6 eV, and some metals' were off by as large a share or more. A small shift whose initial- and final-state parts nearly cancel can be off by a larger one. A member with unlike atoms of an element gives the sort that its note names. Unless the quantity names an element, that atom can be of another element from one member to the next, as the one that binds comes first. Outside metals each face has its own zero, its vacuum level, so a change of binding energy between faces includes that of their potentials, and spectra wouldn't show it as it stands. Members can differ in their site and coverage, and their own records have the known errors."], "members": [{"member": "ZrCl4", "note": "3d5/2 of Zr in ZrCl4, bonded to 4 Cl, and to 2 O of the surface; its own record has a doubt; its sort is unchecked against measurements", "r²SCAN": 186.94, "HSE06": 187.05, "PBEsol": 186.47}, {"member": "Zr(NMe2)4", "note": "3d5/2 of Zr in Zr(NMe2)4, bonded to 4 N, and to O of the surface; its sort is unchecked against measurements", "r²SCAN": 185.45, "HSE06": 185.49, "PBEsol": 185.08}, {"member": "ZrCp(NMe2)3", "note": "3d5/2 of Zr in ZrCp(NMe2)3, bonded to 3 N and 5 C, and to O of the surface; its sort is unchecked against measurements", "r²SCAN": 185.91, "HSE06": 185.88, "PBEsol": 185.54}], "agreement": {"margin": 0.1, "all methods": {"on_each_member's_sign": {"agree": 3, "disagree": 0}, "on_each_pair's_order": {"agree": 3, "disagree": 0}}, "HSE06 against r²SCAN": {"on_each_member's_sign": {"agree": 3, "disagree": 0}, "on_each_pair's_order": {"agree": 3, "disagree": 0}, "mean_difference": 0.04, "mean_absolute_difference_as_percent_of_the_mean_size": 0.0, "mean_absolute_difference_in_changes_between_members_as_percent_of_their_mean_size": 9.4}, "PBEsol against r²SCAN": {"on_each_member's_sign": {"agree": 3, "disagree": 0}, "on_each_pair's_order": {"agree": 3, "disagree": 0}, "mean_difference": -0.403, "mean_absolute_difference_as_percent_of_the_mean_size": 0.2, "mean_absolute_difference_in_changes_between_members_as_percent_of_their_mean_size": 6.7}}}, {"quantity": "shift of the named atom's line from the free molecule's, in eV", "methods_and_checks": ["Plane-wave PAW DFT in VASP 6.6.1, as the difference of total energies with and without a core hole, corrected on a surface for the hole's periodic images. Each functional takes the same structure, which r²SCAN+rVV10 in our DFT code relaxed, mostly from a learned potential's proposal. Each element's binding energies are tied to one measured line, so the functionals' agreement on their size shows little, and it's their changes between members that test them. The runs have a frozen core, and on our test molecules r²SCAN's 2p shifts of Al, Si, P and S were on average 6 to 7% larger than all-electron PySCF's, by up to 0.6 eV, and some metals' were off by as large a share or more. A small shift whose initial- and final-state parts nearly cancel can be off by a larger one. A member with unlike atoms of an element gives the sort that its note names. Unless the quantity names an element, that atom can be of another element from one member to the next, as the one that binds comes first. Outside metals each face has its own zero, its vacuum level, so a change of binding energy between faces includes that of their potentials, and spectra wouldn't show it as it stands. Members can differ in their site and coverage, and their own records have the known errors."], "members": [{"member": "ZrCl4", "note": "3d5/2 of Zr in ZrCl4, bonded to 4 Cl, and to 2 O of the surface; counted from free ZrCl4's Zr bonded to 4 Cl; its own record has a doubt; its sort is unchecked against measurements", "r²SCAN": -2.41, "HSE06": -2.3, "PBEsol": -2.49}, {"member": "Zr(NMe2)4", "note": "3d5/2 of Zr in Zr(NMe2)4, bonded to 4 N, and to O of the surface; counted from free Zr(NMe2)4's Zr bonded to 4 N; its sort is unchecked against measurements", "r²SCAN": 0.23, "HSE06": 0.27, "PBEsol": 0.15}, {"member": "ZrCp(NMe2)3", "note": "3d5/2 of Zr in ZrCp(NMe2)3, bonded to 3 N and 5 C, and to O of the surface; counted from free ZrCp(NMe2)3's Zr bonded to 3 N and 5 C; its sort is unchecked against measurements", "r²SCAN": 0.45, "HSE06": 0.49, "PBEsol": 0.35}], "agreement": {"margin": 0.1, "all methods": {"on_each_member's_sign": {"agree": 3, "disagree": 0}, "on_each_pair's_order": {"agree": 3, "disagree": 0}}, "HSE06 against r²SCAN": {"on_each_member's_sign": {"agree": 3, "disagree": 0}, "on_each_pair's_order": {"agree": 3, "disagree": 0}, "mean_difference": 0.0633, "mean_absolute_difference_as_percent_of_the_mean_size": 6.1, "mean_absolute_difference_in_changes_between_members_as_percent_of_their_mean_size": 2.4}, "PBEsol against r²SCAN": {"on_each_member's_sign": {"agree": 3, "disagree": 0}, "on_each_pair's_order": {"agree": 3, "disagree": 0}, "mean_difference": -0.0867, "mean_absolute_difference_as_percent_of_the_mean_size": 8.4, "mean_absolute_difference_in_changes_between_members_as_percent_of_their_mean_size": 0.7}}}, {"quantity": "shift from the substrate's own line, of a surface atom that the species has changed, in eV", "methods_and_checks": ["Plane-wave PAW DFT in VASP 6.6.1, as the difference of total energies with and without a core hole, corrected on a surface for the hole's periodic images. Each functional takes the same structure, which r²SCAN+rVV10 in our DFT code relaxed, mostly from a learned potential's proposal. Each element's binding energies are tied to one measured line, so the functionals' agreement on their size shows little, and it's their changes between members that test them. The runs have a frozen core, and on our test molecules r²SCAN's 2p shifts of Al, Si, P and S were on average 6 to 7% larger than all-electron PySCF's, by up to 0.6 eV, and some metals' were off by as large a share or more. A small shift whose initial- and final-state parts nearly cancel can be off by a larger one. A member with unlike atoms of an element gives the sort that its note names. Unless the quantity names an element, that atom can be of another element from one member to the next, as the one that binds comes first. Outside metals each face has its own zero, its vacuum level, so a change of binding energy between faces includes that of their potentials, and spectra wouldn't show it as it stands. Members can differ in their site and coverage, and their own records have the known errors."], "members": [{"member": "ZrCl4", "note": "2p3/2 of surface Zn bonded to 4 O, and to Cl of the species; its own record has a doubt; its sort is unchecked against measurements", "r²SCAN": 0.2, "HSE06": 0.19, "PBEsol": 0.14}, {"member": "Zr(NMe2)4", "note": "1s of surface O bonded to H and Ga, and to Zr of the species; its sort is unchecked against measurements", "r²SCAN": 1.64, "HSE06": 1.68, "PBEsol": 1.47}, {"member": "ZrCp(NMe2)3", "note": "1s of surface O bonded to H and Ga, and to Zr of the species; its sort is unchecked against measurements", "r²SCAN": 1.89, "HSE06": 1.9, "PBEsol": 1.71}], "agreement": {"margin": 0.1, "all methods": {"on_each_member's_sign": {"agree": 3, "disagree": 0}, "on_each_pair's_order": {"agree": 3, "disagree": 0}}, "HSE06 against r²SCAN": {"on_each_member's_sign": {"agree": 3, "disagree": 0}, "on_each_pair's_order": {"agree": 3, "disagree": 0}, "mean_difference": 0.0133, "mean_absolute_difference_as_percent_of_the_mean_size": 1.6, "mean_absolute_difference_in_changes_between_members_as_percent_of_their_mean_size": 3.0}, "PBEsol against r²SCAN": {"on_each_member's_sign": {"agree": 3, "disagree": 0}, "on_each_pair's_order": {"agree": 3, "disagree": 0}, "mean_difference": -0.137, "mean_absolute_difference_as_percent_of_the_mean_size": 11.0, "mean_absolute_difference_in_changes_between_members_as_percent_of_their_mean_size": 7.1}}}, {"quantity": "N 1s binding energy from the clean face's vacuum level, in eV", "methods_and_checks": ["Plane-wave PAW DFT in VASP 6.6.1, as the difference of total energies with and without a core hole, corrected on a surface for the hole's periodic images. Each functional takes the same structure, which r²SCAN+rVV10 in our DFT code relaxed, mostly from a learned potential's proposal. Each element's binding energies are tied to one measured line, so the functionals' agreement on their size shows little, and it's their changes between members that test them. The runs have a frozen core, and on our test molecules r²SCAN's 2p shifts of Al, Si, P and S were on average 6 to 7% larger than all-electron PySCF's, by up to 0.6 eV, and some metals' were off by as large a share or more. A small shift whose initial- and final-state parts nearly cancel can be off by a larger one. A member with unlike atoms of an element gives the sort that its note names. Unless the quantity names an element, that atom can be of another element from one member to the next, as the one that binds comes first. Outside metals each face has its own zero, its vacuum level, so a change of binding energy between faces includes that of their potentials, and spectra wouldn't show it as it stands. Members can differ in their site and coverage, and their own records have the known errors."], "members": [{"member": "Zr(NMe2)4", "note": "1s of N in Zr(NMe2)4, bonded to 2 C and Zr, and to Ga of the surface; its sort is unchecked against measurements", "r²SCAN": 403.38, "HSE06": 403.49, "PBEsol": 403.5}, {"member": "ZrCp(NMe2)3", "note": "1s of N in ZrCp(NMe2)3, bonded to 2 C and Zr, and to Ga of the surface; its sort is unchecked against measurements", "r²SCAN": 403.23, "HSE06": 403.34, "PBEsol": 403.36}], "agreement": {"margin": 0.1, "all methods": {"on_each_member's_sign": {"agree": 2, "disagree": 0}, "on_each_pair's_order": {"agree": 1, "disagree": 0}}, "HSE06 against r²SCAN": {"on_each_member's_sign": {"agree": 2, "disagree": 0}, "on_each_pair's_order": {"agree": 1, "disagree": 0}, "mean_difference": 0.11, "mean_absolute_difference_as_percent_of_the_mean_size": 0.0, "mean_absolute_difference_in_changes_between_members_as_percent_of_their_mean_size": 0.0}, "PBEsol against r²SCAN": {"on_each_member's_sign": {"agree": 2, "disagree": 0}, "on_each_pair's_order": {"agree": 1, "disagree": 0}, "mean_difference": 0.125, "mean_absolute_difference_as_percent_of_the_mean_size": 0.0, "mean_absolute_difference_in_changes_between_members_as_percent_of_their_mean_size": 6.7}}}, {"quantity": "C 1s binding energy from the clean face's vacuum level, in eV", "methods_and_checks": ["Plane-wave PAW DFT in VASP 6.6.1, as the difference of total energies with and without a core hole, corrected on a surface for the hole's periodic images. Each functional takes the same structure, which r²SCAN+rVV10 in our DFT code relaxed, mostly from a learned potential's proposal. Each element's binding energies are tied to one measured line, so the functionals' agreement on their size shows little, and it's their changes between members that test them. The runs have a frozen core, and on our test molecules r²SCAN's 2p shifts of Al, Si, P and S were on average 6 to 7% larger than all-electron PySCF's, by up to 0.6 eV, and some metals' were off by as large a share or more. A small shift whose initial- and final-state parts nearly cancel can be off by a larger one. A member with unlike atoms of an element gives the sort that its note names. Unless the quantity names an element, that atom can be of another element from one member to the next, as the one that binds comes first. Outside metals each face has its own zero, its vacuum level, so a change of binding energy between faces includes that of their potentials, and spectra wouldn't show it as it stands. Members can differ in their site and coverage, and their own records have the known errors."], "members": [{"member": "Zr(NMe2)4", "note": "1s of C in Zr(NMe2)4, bonded to 3 H and N; its sort is unchecked against measurements", "r²SCAN": 290.55, "HSE06": 290.6, "PBEsol": 290.49}, {"member": "ZrCp(NMe2)3", "note": "1s of C in ZrCp(NMe2)3, bonded to 3 H and N; its sort is unchecked against measurements", "r²SCAN": 290.51, "HSE06": 290.53, "PBEsol": 290.45}], "agreement": {"margin": 0.1, "all methods": {"on_each_member's_sign": {"agree": 2, "disagree": 0}, "on_each_pair's_order": {"agree": 0, "disagree": 0, "too_close_to_tell": 1}}, "HSE06 against r²SCAN": {"on_each_member's_sign": {"agree": 2, "disagree": 0}, "on_each_pair's_order": {"agree": 0, "disagree": 0, "too_close_to_tell": 1}, "mean_difference": 0.035, "mean_absolute_difference_as_percent_of_the_mean_size": 0.0, "mean_absolute_difference_in_changes_between_members_as_percent_of_their_mean_size": null}, "PBEsol against r²SCAN": {"on_each_member's_sign": {"agree": 2, "disagree": 0}, "on_each_pair's_order": {"agree": 0, "disagree": 0, "too_close_to_tell": 1}, "mean_difference": -0.06, "mean_absolute_difference_as_percent_of_the_mean_size": 0.0, "mean_absolute_difference_in_changes_between_members_as_percent_of_their_mean_size": null}}}]}